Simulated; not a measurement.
{"material": "NbPd₃ on Cd₂SeTe(001)", "family": "metallic compounds on III–V and II–VI semiconductors", "design": {"semiconductor": "Cd2SeTe", "face": "(001)", "contact": "NbPd3"}, "name": "NbPd₃ on Cd₂SeTe(001)", "semiconductor": "Cd2SeTe", "semiconductor_face": "(001)", "contact": "NbPd3", "contact_structure": "relaxed from COD 1538101", "contact_space_group": "I4/mmm", "spin": "none, so any magnetic order is left out", "terminating_element": null, "segregated_element": null, "method": "Periodic cells of alternating semiconductor and contact, each with two interfaces and its own orientation of the contact, which takes the strain. The learned potential PET-MAD chose each cell's endings and arrangement. Our DFT code then relaxed all but the semiconductor's middle in r²SCAN (PAW, 480 eV). A barrier joins r²SCAN's Fermi level to the bulk's HSE06 band edges through the electrostatic potential in that middle, with spin–orbit coupling in the valence edge. It and the interface energy are means of the cell's two interfaces. The interface energy is against the bulk semiconductor and the strained contact, whose strain energy is the learned potential's, at the chemical potentials given, which are in the middle of any range that is left free, and against the pure element for any added atoms. That with no reservoir has each cell at the potentials that favour it least, of those that the two crystals allow with the difference between the two mixed elements held as given. A relaxation has settled once its forces are under 0.12 eV/Å and the next step promises under 0.03 eV, or once they are under 0.35 eV/Å and two steps have gained under 0.03 eV.", "check_against_measurements": {"summary": "This method failed its comparison with measurements on such contacts. Against 47 published barriers of cleanly laid contacts on III–V crystals, nearly all pure metals and two on an antimony-covered face, it was 0.30 eV off (root mean square), and 0.19 eV too low on average. The difference between two contacts on one crystal was 0.22 eV off, which is worse than the 0.17 eV of predicting none, though the difference between two semiconductors under one metal did beat that. These compounds, the ordered alloys and interface energies are unchecked. So these values are this method's, and aren't known to be a real contact's.", "properties": {}}, "notes": ["with one cell, the barrier is that of the arrangement found, and another search could give a different one", "every interface is clean and at 0 K; the search lets the outer 3 to 4 Å of each crystal mix, which for a reactive metal can take up most or all of the contact, as that may be only 11 Å thick", "the search is short and can miss the lowest arrangement, and the barriers have no image lowering or band bending", "the k-mesh is shifted to leave out the zone's centre, so states at a band's very edge aren't sampled; a negative barrier means that the Fermi level lies in the band, and its size is rough", "VASP supplied the band edges' small steps from the k-mesh to the true extrema, and the spin–orbit shift", "the two mixed elements' chemical potentials differ as the energies of formation of CdSe and CdTe do, or as nearly as the contact allows", "Cd₂SeTe is an ordered crystal, which stands for the alloy with equal parts", "a parent compound's calculated gap is 0.2 to 0.4 eV too narrow, so this crystal's is probably narrower than the real alloy's", "the comparison with measurements above has no II–VI crystal; in a separate one, electron barriers on ZnS, ZnTe and CdTe were nearly 0.4 eV too low"], "caution": "Some of these results are doubtful; see the notes after them.", "electron_barrier_eV": 0.24, "hole_barrier_eV": 0.86, "hse06_band_gap_eV": 1.1, "interface_energy_J_per_m2": 0.59, "interface_energy_with_no_reservoir_J_per_m2": 1.1, "values_are": "means over the cells", "cells_without_a_result": 0, "barrier_standard_error_eV": 0.25, "barrier_standard_error_is": "from the difference between a cell's two interfaces", "chemical_potentials_against_the_elements_eV": {"Cd": -0.55, "Se": -0.95, "Te": -0.55, "Nb": -0.89, "Pd": -0.3}, "cells": [{"contact_face": "(001)", "contact_strains_percent": [3.2, 3.2], "area_angstrom2": 81.0, "formula": "Cd35Nb15Pd57Se18Te20", "electron_barrier_eV": 0.24, "hole_barrier_eV": 0.86, "interface_energy_J_per_m2": 0.59, "rough_electron_barriers_at_the_semiconductors_upper_and_lower_faces_from_the_field_in_its_middle_eV": [-0.01, 0.49], "k_mesh": [4, 4, 1], "largest_force_eV_per_angstrom": 0.066, "relaxation_settled": true, "thickest_mixed_layer_angstrom": 0.5, "contact_atoms": 72, "contact_atoms_over_3.6_angstrom_from_the_semiconductors": 48, "structure_from_the_learned_potential": {"lattice_angstrom": [[9.0, 0.0, 0.0], [0.0, 9.002, 0.0], [-3.625, 3.205, 42.622]], "species": ["Pd", "Pd", "Pd", "Nb", "Pd", "Nb", "Nb", "Pd", "Nb", "Nb", "Pd", "Pd", "Pd", "Pd", "Pd", "Pd", "Pd", "Pd", "Pd", "Pd", "Se", "Se", "Pd", "Cd", "Cd", "Cd", "Cd", "Te", "Te", "Te", "Te", "Cd", "Cd", "Cd", "Cd", "Se", "Se", "Se", "Se", "Cd", "Cd", "Cd", "Cd", "Te", "Te", "Te", "Te", "Cd", "Cd", "Cd", "Cd", "Se", "Se", "Se", "Se", "Cd", "Cd", "Cd", "Cd", "Te", "Te", "Te", "Te", "Cd", "Cd", "Cd", "Cd", "Se", "Se", "Se", "Se", "Cd", "Cd", "Cd", "Cd", "Te", "Te", "Te", "Te", "Cd", "Cd", "Cd", "Cd", "Se", "Se", "Se", "Se", "Cd", "Cd", "Pd", "Cd", "Te", "Te", "Te", "Te", "Pd", "Pd", "Pd", "Pd", "Pd", "Pd", "Pd", "Pd", "Pd", "Pd", "Pd", "Pd", "Pd", "Nb", "Pd", "Pd", "Nb", "Nb", "Nb", "Nb", "Pd", "Pd", "Pd", "Pd", "Pd", "Pd", "Pd", "Pd", "Pd", "Pd", "Pd", "Pd", "Pd", "Pd", "Pd", "Nb", "Nb", "Nb", "Nb", "Nb", "Pd", "Pd", "Pd", "Pd", "Pd", "Pd", "Pd", "Pd", "Pd", "Pd"], "cartesian_positions_angstrom": [[1.925, 4.664, -16.869], [3.73, 1.048, -16.841], [0.161, 8.234, -16.84], [1.023, 1.934, -16.85], [7.331, 2.877, -16.822], [4.66, 3.741, -16.842], [8.224, 5.533, -16.84], [5.521, 6.413, -16.806], [2.86, 7.357, -16.816], [6.423, 0.157, -16.793], [7.371, 7.302, -15.028], [2.822, 2.836, -15.026], [8.252, 1.079, -15.01], [1.939, 0.171, -14.993], [5.498, 1.956, -14.99], [1.056, 6.464, -14.981], [0.105, 3.768, -14.968], [4.612, 8.23, -14.959], [3.754, 5.529, -14.958], [6.442, 4.65, -14.925], [1.961, 4.555, -13.407], [6.5, 0.03, -13.252], [0.136, 8.422, -13.03], [7.117, 2.891, -12.892], [2.682, 7.422, -12.802], [2.335, 1.492, -12.573], [6.771, 6.12, -12.551], [4.646, 2.288, -11.108], [0.055, 2.193, -10.961], [0.119, 6.679, -10.965], [4.568, 6.731, -10.877], [4.567, 0.1, -9.327], [4.383, 4.401, -9.299], [8.95, 8.913, -9.257], [-0.006, 4.396, -9.224], [6.745, 9.005, -7.763], [6.703, 4.494, -7.824], [2.276, 0.008, -7.837], [2.219, 4.494, -7.757], [6.75, 6.751, -6.324], [6.75, 2.25, -6.324], [2.25, 6.751, -6.324], [2.25, 2.25, -6.324], [0.0, 6.751, -4.631], [0.0, 2.25, -4.631], [4.5, 6.751, -4.631], [4.5, 2.25, -4.631], [0.0, 0.0, -2.94], [0.0, 4.501, -2.94], [4.5, 0.0, -2.94], [4.5, 4.501, -2.94], [6.75, 9.002, -1.47], [6.75, 4.501, -1.47], [2.25, 0.0, -1.47], [2.25, 4.501, -1.47], [6.75, 6.751, 0.0], [6.75, 2.25, 0.0], [2.25, 6.751, 0.0], [2.25, 2.25, 0.0], [0.0, 6.751, 1.693], [0.0, 2.25, 1.693], [4.5, 6.751, 1.693], [4.5, 2.25, 1.693], [0.0, 0.0, 3.384], [0.0, 4.501, 3.384], [4.5, 0.0, 3.384], [4.5, 4.501, 3.384], [6.75, 9.002, 4.854], [6.75, 4.501, 4.854], [2.25, 0.0, 4.854], [2.25, 4.501, 4.854], [6.75, 6.751, 6.324], [6.75, 2.25, 6.324], [2.25, 6.751, 6.324], [2.25, 2.25, 6.324], [0.024, 6.696, 8.036], [0.004, 2.213, 8.023], [4.477, 6.801, 8.041], [4.498, 2.285, 8.022], [8.92, 8.956, 9.684], [4.452, 0.064, 9.722], [4.619, 4.541, 9.702], [0.068, 4.433, 9.74], [6.697, 8.907, 11.162], [6.84, 4.82, 11.18], [2.383, 4.099, 11.239], [2.138, 0.079, 11.356], [6.703, 2.365, 11.581], [2.343, 6.589, 11.671], [2.769, 3.458, 13.907], [1.954, 0.727, 14.058], [5.291, 2.437, 14.23], [0.152, 4.177, 14.245], [3.724, 6.148, 14.288], [7.4, 7.841, 14.344], [6.402, 0.664, 16.067], [7.3, 3.347, 16.08], [0.148, 8.772, 16.087], [2.791, 7.885, 16.098], [0.993, 2.435, 16.105], [5.526, 6.968, 16.117], [4.621, 4.268, 16.121], [3.677, 1.531, 16.129], [1.902, 5.183, 16.122], [8.234, 6.042, 16.117], [7.31, 7.867, 17.95], [5.52, 2.453, 17.957], [1.902, 0.653, 17.962], [8.214, 1.552, 17.99], [0.108, 4.251, 17.961], [3.718, 6.05, 17.966], [1.025, 6.981, 18.001], [4.593, 8.761, 18.003], [2.792, 3.344, 18.013], [6.415, 5.139, 18.012], [1.008, 2.455, 19.932], [6.409, 0.655, 19.926], [2.814, 7.854, 19.932], [8.21, 6.059, 19.927], [4.614, 4.245, 19.932], [3.712, 1.557, 19.93], [0.107, 8.756, 19.928], [5.512, 6.953, 19.93], [1.912, 5.155, 19.928], [7.316, 3.354, 19.934], [2.809, 3.353, 21.878], [8.212, 1.553, 21.879], [4.61, 8.758, 21.879], [1.012, 6.953, 21.878], [6.411, 5.15, 21.879], [3.71, 6.052, 21.88], [0.113, 4.253, 21.884], [5.507, 2.453, 21.888], [1.911, 0.657, 21.885], [7.312, 7.856, 21.882], [1.922, 5.151, 23.828], [7.316, 3.35, 23.816], [3.698, 1.551, 23.836], [0.114, 8.761, 23.817], [5.51, 6.945, 23.809], [4.607, 4.244, 23.833], [1.017, 2.454, 23.832], [6.408, 0.65, 23.812], [2.814, 7.854, 23.817], [8.217, 6.063, 23.819]]}, "structure_relaxed_in_r2scan": {"lattice_angstrom": [[9.0, 0.0, 0.0], [0.0, 9.002, 0.0], [-3.63, 3.214, 42.597]], "species": ["Pd", "Pd", "Pd", "Nb", "Pd", "Nb", "Nb", "Pd", "Nb", "Nb", "Pd", "Pd", "Pd", "Pd", "Pd", "Pd", "Pd", "Pd", "Pd", "Pd", "Se", "Se", "Pd", "Cd", "Cd", "Cd", "Cd", "Te", "Te", "Te", "Te", "Cd", "Cd", "Cd", "Cd", "Se", "Se", "Se", "Se", "Cd", "Cd", "Cd", "Cd", "Te", "Te", "Te", "Te", "Cd", "Cd", "Cd", "Cd", "Se", "Se", "Se", "Se", "Cd", "Cd", "Cd", "Cd", "Te", "Te", "Te", "Te", "Cd", "Cd", "Cd", "Cd", "Se", "Se", "Se", "Se", "Cd", "Cd", "Cd", "Cd", "Te", "Te", "Te", "Te", "Cd", "Cd", "Cd", "Cd", "Se", "Se", "Se", "Se", "Cd", "Cd", "Pd", "Cd", "Te", "Te", "Te", "Te", "Pd", "Pd", "Pd", "Pd", "Pd", "Pd", "Pd", "Pd", "Pd", "Pd", "Pd", "Pd", "Pd", "Nb", "Pd", "Pd", "Nb", "Nb", "Nb", "Nb", "Pd", "Pd", "Pd", "Pd", "Pd", "Pd", "Pd", "Pd", "Pd", "Pd", "Pd", "Pd", "Pd", "Pd", "Pd", "Nb", "Nb", "Nb", "Nb", "Nb", "Pd", "Pd", "Pd", "Pd", "Pd", "Pd", "Pd", "Pd", "Pd", "Pd"], "cartesian_positions_angstrom": [[1.925, 4.657, -16.874], [3.732, 1.044, -16.846], [0.16, 8.227, -16.831], [1.054, 1.912, -16.847], [7.338, 2.88, -16.831], [4.671, 3.754, -16.852], [8.211, 5.526, -16.838], [5.524, 6.408, -16.809], [2.84, 7.358, -16.828], [6.42, 0.142, -16.854], [7.359, 7.317, -15.036], [2.844, 2.831, -15.021], [8.249, 1.08, -15.041], [1.953, 0.16, -14.993], [5.522, 1.937, -15.027], [1.055, 6.46, -14.974], [0.124, 3.755, -14.986], [4.627, 8.232, -14.997], [3.753, 5.524, -14.966], [6.447, 4.647, -14.937], [1.975, 4.538, -13.456], [6.537, 0.045, -13.238], [0.157, 8.436, -13.032], [7.107, 2.924, -12.896], [2.666, 7.414, -12.784], [2.305, 1.514, -12.585], [6.761, 6.083, -12.585], [4.637, 2.28, -11.089], [0.046, 2.188, -10.938], [0.102, 6.697, -10.942], [4.568, 6.723, -10.86], [4.564, 0.094, -9.311], [4.375, 4.398, -9.285], [8.938, 8.914, -9.23], [-0.015, 4.415, -9.211], [6.736, 9.004, -7.743], [6.695, 4.494, -7.809], [2.272, 0.008, -7.823], [2.215, 4.495, -7.745], [6.75, 6.751, -6.324], [6.75, 2.25, -6.324], [2.25, 6.751, -6.324], [2.25, 2.25, -6.324], [0.0, 6.751, -4.631], [0.0, 2.25, -4.631], [4.5, 6.751, -4.631], [4.5, 2.25, -4.631], [0.0, 0.0, -2.94], [0.0, 4.501, -2.94], [4.5, 0.0, -2.94], [4.5, 4.501, -2.94], [6.75, 9.002, -1.47], [6.75, 4.501, -1.47], [2.25, 0.0, -1.47], [2.25, 4.501, -1.47], [6.75, 6.751, 0.0], [6.75, 2.25, 0.0], [2.25, 6.751, 0.0], [2.25, 2.25, 0.0], [0.0, 6.751, 1.693], [0.0, 2.25, 1.693], [4.5, 6.751, 1.693], [4.5, 2.25, 1.693], [0.0, 0.0, 3.384], [0.0, 4.501, 3.384], [4.5, 0.0, 3.384], [4.5, 4.501, 3.384], [6.75, 9.002, 4.854], [6.75, 4.501, 4.854], [2.25, 0.0, 4.854], [2.25, 4.501, 4.854], [6.75, 6.751, 6.324], [6.75, 2.25, 6.324], [2.25, 6.751, 6.324], [2.25, 2.25, 6.324], [0.025, 6.688, 8.031], [0.005, 2.22, 8.013], [4.477, 6.79, 8.037], [4.496, 2.28, 8.012], [8.912, 8.958, 9.682], [4.455, 0.056, 9.731], [4.62, 4.528, 9.718], [0.051, 4.431, 9.765], [6.699, 8.885, 11.15], [6.826, 4.799, 11.204], [2.37, 4.118, 11.231], [2.139, 0.082, 11.32], [6.712, 2.338, 11.671], [2.33, 6.595, 11.732], [2.761, 3.422, 13.901], [1.951, 0.722, 14.078], [5.29, 2.424, 14.264], [0.147, 4.117, 14.27], [3.712, 6.183, 14.318], [7.43, 7.893, 14.363], [6.407, 0.666, 16.095], [7.285, 3.342, 16.084], [0.149, 8.764, 16.113], [2.803, 7.893, 16.112], [0.998, 2.434, 16.122], [5.538, 6.989, 16.115], [4.609, 4.283, 16.116], [3.679, 1.543, 16.14], [1.898, 5.183, 16.111], [8.221, 6.031, 16.093], [7.316, 7.858, 17.954], [5.517, 2.468, 17.96], [1.908, 0.659, 17.978], [8.214, 1.552, 18.008], [0.1, 4.254, 17.95], [3.717, 6.056, 17.967], [1.012, 6.966, 18.001], [4.604, 8.764, 18.01], [2.795, 3.351, 18.012], [6.409, 5.152, 18.0], [1.006, 2.464, 19.924], [6.403, 0.655, 19.922], [2.811, 7.853, 19.92], [8.214, 6.055, 19.918], [4.609, 4.253, 19.919], [3.709, 1.564, 19.924], [0.104, 8.758, 19.923], [5.516, 6.95, 19.921], [1.905, 5.154, 19.917], [7.308, 3.359, 19.919], [2.808, 3.357, 21.864], [8.204, 1.558, 21.854], [4.603, 8.753, 21.854], [1.015, 6.962, 21.855], [6.414, 5.147, 21.859], [3.714, 6.051, 21.881], [0.112, 4.264, 21.886], [5.506, 2.452, 21.889], [1.904, 0.66, 21.878], [7.307, 7.856, 21.882], [1.914, 5.159, 23.801], [7.311, 3.353, 23.792], [3.702, 1.548, 23.807], [0.106, 8.77, 23.793], [5.509, 6.944, 23.782], [4.611, 4.25, 23.81], [1.008, 2.45, 23.805], [6.396, 0.652, 23.787], [2.81, 7.86, 23.786], [8.221, 6.068, 23.788]]}}], "notes_on_the_results": {"notes": ["at electron barriers under 0.14 eV the Fermi level is inside r²SCAN's own conduction band, whose electrons may hold the barrier up", "the search could add or remove atoms at the chemical potentials given, as if from a reservoir, and the interface energy includes what that gained; had the two crystals been their only source, with pure elements left over or the alloy's proportions shifted, the same cells would give 1.10 J/m², or less if those elements reacted in turn", "along (001) this ordered alloy is a stack of pure planes, and the search tried only three of each face's four endings, so which parent compound's layer meets the contact, and a surplus of up to a plane, may come from that limit or from only a slight preference"]}, "run_times": ["structure search with the learned potential PET-MAD (145 atoms): 800 s on 16 vCPUs (AMD EPYC).", "r²SCAN relaxation in our DFT code (145 atoms): 440 s on 16 vCPUs (AMD EPYC).", "r²SCAN single point in our DFT code (145 atoms): 451 s on 60 vCPUs (AMD EPYC)."]}